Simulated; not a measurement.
{"formula": "V2NiGa", "space_group": "Immm", "property": "magnetocrystalline anisotropy and orbital moments", "method": {"name": "r²SCAN with spin–orbit coupling, in the projected form, by second variation, summed by tetrahedra", "program": "dft", "known_error": "On 20 ferromagnetic metals in our tests, given their measured structures and orders, it had the measured easy direction for 16 and the anisotropy constant within a factor of two for 10, but another order can reverse its sign. r²SCAN has no unique form for spins that can tilt. On 60 random magnets with small cells, in the DFT code but with smearing, older PAW data and coarser k-meshes, the spin–orbit part in its multicollinear form, which we trust less, differed from the projected form's by a median of 21%, and had the other sign for 6. In the projected form, second variation came within 10% of self-consistent runs for 56 of the 58 of those that had both."}, "notes": ["In the calculated order, spins are opposed in all of the V–V pairs at 2.51 Å and in none at 3.27 Å. The real crystal's pattern can be another.", "The anisotropy is for 0 K, and includes the dipolar energy. We haven't tested the orbital moments against measurements.", "The remaining notes are on the crystal's structure and ground state.", "r²SCAN can give a metal moments that are too large, or that the real one lacks, and can choose the wrong order."], "values": {"anisotropy_constant_MJ_per_m3": 0.18, "anisotropy_energy_meV_per_magnetic_atom": 0.029, "easy_axis": "c", "hard_axis": "b", "direction_is_clear_of_the_k_point_error": true, "orbital_moments_μB": {"spins along c": {"V": -0.013}, "spins along a": {"V": -0.012}}}, "structure": {"cell": {"a": 3.273, "b": 3.802, "c": 8.237}, "sites": [["V", "4i", 0, 0, 0.2457], ["Ni", "2b", 0, 0.5, 0.5], ["Ga", "2d", 0.5, 0, 0.5]], "relaxed_in": "r²SCAN", "starting_structure": "a calculated one from the Alexandria database"}, "ground_state": {"method": "r²SCAN", "program": "dft", "energy_above_hull_meV_per_atom": 1, "magnetic_order": "antiferromagnetic"}, "notes_on_the_results": {"notes": ["Spin–orbit coupling is added to the collinear state by second variation. In r²SCAN the spin moments within atomic spheres are V ±1.17, Ni ±0.04 μB.", "The easiest direction is c. Spins along a cost 0.0293 meV per magnetic atom more, and along b, the hardest, 0.0325. The barrier between the first two is K = 0.183 MJ/m³, to within about 0.008 from the k-points and how they are summed.", "In meV per magnetic atom, the energy along a less that along c is made of +0.0237 from spin–orbit coupling in second variation with smearing, −0.0024 from removing the smearing and +0.0081 from the dipolar fields between the atoms (without a sample's shape). Half the change in each element's spin–orbit energy is V +0.0195, Ni +0.0094, Ga −0.0056. That splits what two elements cause together equally between them, and would add up to the first part if second order were exact.", "Orbital moments are means over a site's atoms, projected on orthogonalised (Löwdin) atomic orbitals, in second variation, and positive where parallel to the atom's spin.", "The dipolar part is summed over the spin density of the run without spin–orbit coupling. It leaves out each atom's field on itself, taking an atom to be all the points that lie nearest to it. With touching spheres as the atoms, it would be +0.0091 meV per magnetic atom, in place of +0.0081.", "In its projected form, r²SCAN sees the spin density only along the direction that is being tested, so a tilt of the spins away from that direction has no exchange field.", "The finest k-mesh has 3,456 points. The directions' energies are summed on it by tetrahedra, which have no smearing but converge more slowly with the k-mesh. The density, the spin and orbital moments and the elements' shares have a Gaussian smearing of 0.1 eV. The PAW data and the cutoff, of 528 eV, are the defaults of the DFT code."]}, "run_times": {"this_property": ["r²SCAN single point (8 atoms, 432 k-points, spin-polarised): 26 s on 4 vCPUs (Intel Xeon).", "NumPy and SciPy, dipolar sum over the spin density: 4 s on 4 vCPUs (Intel Xeon).", "r²SCAN single point with force-theorem magnetic anisotropy, continued from the converged state (8 atoms, 432 k-points, 3,456-point k-mesh for the non-self-consistent bands, spin-polarised): 5.0 min on 4 vCPUs (Intel Xeon).", "Together these used 22 vCPU-minutes."]}}